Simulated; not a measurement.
{"formula": "Cs2Co(CO3)2", "space_group": "C2/m", "property": "effective masses", "method": {"name": "r²SCAN+U+rVV10 without spin–orbit coupling or phonons, as the bare bands' conductivity masses, averaged over each edge's carriers at 300 K", "program": "The DFT code and BoltzTraP2 26.3.1"}, "notes": ["A carrier's mass is the harmonic mean over directions.", "The distance to the next band is the least at one k-point, among the states within 0.1 eV of the edge.", "The masses are averaged over magnetic domains.", "The moments are held in their order, which a real crystal may have lost at 300 K. Another order, even of nearly the same energy, can halve or double a heavy mass.", "Values are capped at 50 mₑ. A heavier mass is only rough, and the interpolation's noise can make it far too light.", "These masses can depend strongly on the U, and with the same U two codes differed by a quarter in one of our tests. Real carriers in such a crystal may hop as small polarons, which are left out.", "The remaining notes are on the crystal's structure and ground state.", "In our tests on oxides, the gap in r²SCAN with a U missed measured ones by 0.5 eV on average, and was about as often too wide as too narrow.", "r²SCAN+U+rVV10 can choose the wrong magnetic order, or give one to a crystal that really has none."], "caution": "Some of these results are doubtful; see the notes after them.", "values": {"electron_mass_mₑ": 48, "electron_masses_by_direction_mₑ": {"along a": 21, "along b": "over 50", "normal to the ab plane": "over 50"}, "electron_density_of_states_mass_mₑ": 19, "effective_density_of_conduction_states_at_300_K_per_cm3": 2.1e+21, "distance_to_the_next_conduction_band_of_its_spin_eV": 0.77, "hole_mass_mₑ": 5.3, "hole_masses_by_direction_mₑ": {"along b": 2.3, "at 2° from a": 9.2, "at 2° from the normal to the ab plane": "over 50"}, "hole_density_of_states_mass_mₑ": 6.7, "effective_density_of_valence_states_at_300_K_per_cm3": 4.3e+20, "distance_to_the_next_valence_band_of_its_spin_eV": 0.25}, "structure": {"cell": {"a": 9.379, "b": 5.212, "c": 7.267, "beta": 113.47}, "sites": [["Cs", "4i", 0.2062, 0, 0.6415], ["Co", "2a", 0, 0, 0], ["C", "4i", 0.4049, 0, 0.1711], ["O", "4i", 0.2643, 0, 0.1561], ["O", "8j", 0.0199, 0.2859, 0.812]], "relaxed_in": "r²SCAN+U+rVV10 (U = 2.3 eV on Co)", "starting_structure": "a calculated one from the Alexandria database"}, "ground_state": {"method": "r²SCAN+U+rVV10", "program": "dft", "energy_above_hull_meV_per_atom": 70, "magnetic_order": "antiferromagnetic"}, "notes_on_the_results": {"notes": ["Electrons: 21.4 mₑ along a, 65 along b and 2200 normal to the ab plane, with a harmonic mean of 47.8. Their density-of-states mass, with all bands and valleys, is 19.4 mₑ. At the edge's own wavevector, the next band of its spin lies 0.83 eV higher. Among the states within 0.1 eV of the edge, that vertical distance falls to about 0.77 eV.", "Holes: 2.30 mₑ along b, 9.15 at 2° from a and 55 at 2° from the normal to the ab plane, with a harmonic mean of 5.34. Their density-of-states mass, with all bands and valleys, is 6.68 mₑ. At the edge's own wavevector, the next band of its spin lies 0.52 eV lower. Among the states within 0.1 eV of the edge, that vertical distance falls to about 0.25 eV.", "The magnetic cell is twice as large as the crystal's primitive cell. That folds the bands, so the next band can be the same one, brought from another wavevector."], "on_the_method": {"known_error": "We have no test on magnets or on bands as narrow as its electrons' and holes', whose masses depend strongly on the functional and the U, and whose real carriers often hop as small polarons."}}, "run_times": {"this_property": ["r²SCAN+U+rVV10 single point with band energies, 5 runs (22 atoms, 140 k-points, spin-polarised): from 43 s (bands at 82 k-points) to 2.1 min (bands at 302 k-points) on 16 vCPUs (Intel Xeon), summing to 6.5 min.", "BoltzTraP2, band interpolation and Boltzmann transport (22 atoms, 10 bands, 384 irreducible k-points): 6 s on 4 vCPUs (AMD EPYC).", "Together these used 1.7 vCPU-hours."]}}